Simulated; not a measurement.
{"formula": "Y3Mg4Cu2", "space_group": "C2/m", "property": "relaxed structure and formation energy", "method": {"name": "r²SCAN", "program": "dft", "known_error": "On alloys and other crystals with few anions or none in our tests, it missed measured formation enthalpies by 0.05 eV per atom and volumes by 1.5% on average. Its competing phases and elements may have used any of our builds. Put on one zero, their energies agreed within 0.13 meV per atom in nine of ten, but about one magnetic run in fifty ended in another state."}, "notes": ["A learned potential took the relaxation's first steps, and DFT finished it. No distortion of lower symmetry was looked for, except any that an order of spins or orbitals brings, so the crystal may be unstable against one.", "The hull is built from a list of measured and predicted phases of these elements, in the same method. Most of those were relaxed by a learned potential and then loosely by DFT, which in a few left the potential's cell as it was.", "In our tests the cohesive energies of 22 transition metals missed by 0.4 eV per atom on average, and a compound carries its elements' errors in proportion.", "The states at the Fermi level are averaged over about 0.1 eV.", "A label such as Y1 counts that element's sites, in the structure's order.", "The formation energy is relative to hcp Y (ferromagnetic in r²SCAN, unlike the real metal; the moments lower that metal by about 40 meV per Y atom), hcp Mg and fcc Cu.", "Our list of phases has no other structure of this formula, so none was compared."], "values": {"formation_energy_eV_per_atom": -0.074, "energy_above_hull_meV_per_atom": 98, "cohesive_energy_eV_per_atom": 3.07, "band_gap_eV": 0.0, "states_at_fermi_level_per_eV_per_atom": 0.61, "unenhanced_sommerfeld_coefficient_mJ_per_K2_per_mol_of_atoms": 1.43, "density_g_per_cm3": 3.81, "volume_Å3_per_atom": 23.77, "magnetic_order": "none", "dimensions_of_bonding": 3, "is_polar": false, "nearest_neighbours_Å": {"Mg–Cu": 2.64, "Y–Cu": 2.8, "Mg–Mg": 2.95}, "neighbours": {"Y1": "4 Cu at 2.80 Å, 6 Mg (4 at 3.20 and 2 at 3.38 Å) and 4 Y (2 at 3.57 and 2 at 3.63 Å)", "Y2": "2 Cu at 2.87 Å (78° apart), 7 Mg at 3.43 to 3.63 Å and 3 Y (1 at 3.57 and 2 at 3.63 Å)", "Mg1": "3 Cu (1 at 2.64 and 2 at 2.79 Å), 4 Mg (2 at 3.13 and 2 at 3.28 Å) and 4 Y (1 at 3.38, 2 at 3.52 and 1 at 3.56 Å)", "Mg2": "5 Mg (1 at 2.95, 2 at 3.13 and 2 at 3.63 Å), 6 Y (2 at 3.20, 2 at 3.43 and 2 at 3.63 Å) and 2 Cu at 3.26 and 3.52 Å", "Cu": "5 Mg (3 at 2.64 to 2.79 and 2 at 3.26 to 3.52 Å) and 4 Y (2 at 2.80 and 2 at 2.87 Å)"}, "shortest_distances_of_other_pairs_Å": {"Cu–Cu": 3.63}, "lowest_mixture_of_other_formulas": [{"formula": "Y2MgCu2", "space_group": "P4/mbm", "share_of_atoms": 0.423, "formation_energy_eV_per_atom": -0.232, "structure_is_from": "the Materials Project"}, {"formula": "YMg2", "space_group": "P6_3/mmc", "share_of_atoms": 0.333, "formation_energy_eV_per_atom": -0.108, "structure_is_from": "the Materials Project"}, {"formula": "Y5Mg13Cu5", "space_group": "Cmcm", "share_of_atoms": 0.243, "formation_energy_eV_per_atom": -0.157, "structure_is_from": "the Materials Project"}], "energy_above_that_mixture_meV_per_atom": 98}, "structure": {"cell": {"a": 15.6, "b": 3.627, "c": 7.595, "beta": 95.27}, "sites": [["Y", "2a", 0, 0, 0], ["Y", "4i", 0.1536, 0, 0.3782], ["Mg", "4i", 0.1965, 0, 0.847], ["Mg", "4i", 0.4517, 0, 0.324], ["Cu", "4i", 0.3655, 0, 0.9162]], "relaxed_in": "r²SCAN", "before_relaxation": {"source": "a calculated one from the Alexandria database", "space_group": "C2/m", "cell": {"a": 15.643, "b": 3.648, "c": 7.578, "beta": 94.98}, "sites": [["Y", "2a", 0, 0, 0], ["Y", "4i", 0.1542, 0, 0.3823], ["Mg", "4i", 0.1963, 0, 0.8439], ["Mg", "4i", 0.4525, 0, 0.3243], ["Cu", "4i", 0.3651, 0, 0.9159]]}}, "notes_on_the_results": {"notes": ["No lower state came from starting with parallel or opposed spins."]}, "run_times": {"relaxation_and_ground_state": ["The learned potential PET-MAD, first guess at the structure, which DFT may not use (9 atoms): 12 s on 4 vCPUs (Intel Xeon).", "r²SCAN single point, 3 runs (9 atoms): from 12 s (160 k-points, light settings) to 22 s (192 k-points, light settings) on 4 vCPUs (Intel Xeon), summing to 54 s.", "r²SCAN single point, 9 runs: from 9 s (9 atoms, 160 k-points, spin-polarised, light settings) to 68 s (18 atoms, 96 k-points, spin-polarised, light settings) on 16 vCPUs (Intel Xeon), summing to 4.8 min.", "r²SCAN relaxation, 2 runs (9 atoms, 5 steps): 17 s (200 k-points) and 20 s (540 k-points) on 16 vCPUs.", "r²SCAN single point with band energies (9 atoms, 240 k-points, bands at 315 k-points): 16 s on 16 vCPUs (Intel Xeon).", "Together these used 95 vCPU-minutes."]}}